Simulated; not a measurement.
{"formula": "YSc2O4", "space_group": "Cmcm", "property": "band gap", "method": {"name": "HSE06, without phonons or spin–orbit coupling", "program": "dft", "known_error": "In our tests HSE06 closed several narrow gaps, of up to 0.3 eV, and an optical one of 0.75 eV. A zero can also be false where the real crystal has a lower symmetry."}, "notes": ["The calculation keeps the crystal's symmetry, so it could miss a gap that needs orbitals or charges to order, or atoms to pair."], "values": {"band_gap_eV": 0.0}, "structure": {"cell": {"a": 3.12, "b": 10.33, "c": 10.291}, "sites": [["Y", "4c", 0, 0.1207, 0.25], ["Sc", "8f", 0, 0.3713, 0.0688], ["O", "4a", 0, 0, 0], ["O", "4c", 0, 0.4611, 0.25], ["O", "8f", 0, 0.2737, 0.6149]], "relaxed_in": "r²SCAN", "starting_structure": "a calculated one from the Alexandria database"}, "ground_state": {"method": "r²SCAN", "program": "dft", "energy_above_hull_meV_per_atom": 32, "band_gap_eV": 0.0, "magnetic_order": "none"}, "run_times": {"this_property": ["HSE06 single point with band energies (14 atoms, 96 k-points, bands at 4 k-points): 67 s on 16 vCPUs (AMD EPYC)."]}}